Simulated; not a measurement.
{"formula": "Ba2SrReO6", "space_group": "R-3", "property": "magnetic ground state among collinear orders", "method": {"name": "r²SCAN", "program": "dft", "known_error": "On insulators without a U in our tests, it told rightly whether a magnet has a net moment or is an antiferromagnet in 124 of 135, missed measured ordered moments by 0.4 μB on average, and gave an order to 9 of 22 that really have none. Its competing phases and elements may have used any of our builds. Put on one zero, their energies agreed within 0.13 meV per atom in nine of ten, but about one magnetic run in fifty ended in another state."}, "notes": ["The moments are spins alone, and a site's is that within a sphere whose radius is about 0.4 of its atom's shortest bond. That holds only a third to three quarters of a 4d or 5d ion's spin.", "The values with spin–orbit coupling rest on a further run, with no atom moved and the spins started along c. All the others leave it out.", "The ground state's two gaps alone don't show whether spin–orbit coupling has inverted the bands.", "The magnetic orders were compared without spin–orbit coupling, which is strong on Re, and can change which is lowest."], "caution": "Some of these results are doubtful; see the notes after them.", "values": {"magnetic_order": "ferromagnetic", "kind_of_order_is_decided_in_this_method": true, "net_moment_μB_per_formula_unit": 1.0, "magnetisation_T": 0.074, "site_moments_μB": {"Re": 0.44}, "with_spin_orbit": {"sizes_of_spin_moments_μB": {"Re": 0.4}, "net_spin_moment_μB_per_formula_unit": 0.92}, "without_it_on_the_same_k_points": {"sizes_of_spin_moments_μB": {"Re": 0.44}, "net_spin_moment_μB_per_formula_unit": 1.0}, "list_of_orders": [{"order": "parallel spins", "energy_meV_per_magnetic_atom": 0}, {"order": "spins opposed in 1/6 of the Re–Re pairs at 5.99 Å", "energy_meV_per_magnetic_atom": 0.7}, {"order": "spins opposed in 1/3 of the Re–Re pairs at 5.99 Å", "energy_meV_per_magnetic_atom": 2.0}, {"order": "spins opposed in all of the Re–Re pairs at 5.99 Å", "energy_meV_per_magnetic_atom": 7.7}]}, "structure": {"cell": {"a": 6.116, "c": 14.533}, "sites": [["Ba", "6c", 0, 0, 0.2523], ["Sr", "3a", 0, 0, 0], ["Re", "3b", 0, 0, 0.5], ["O", "18f", 0.0415, 0.4635, 0.2414]], "relaxed_in": "r²SCAN", "starting_structure": "a calculated one from the Open Quantum Materials Database"}, "ground_state": {"method": "r²SCAN", "program": "dft", "energy_above_hull_meV_per_atom": 0}, "notes_on_the_results": {"notes": ["By their coarse meshes of k-points, the list's energies can be several meV off.", "This is the lowest state found from six collinear starts. The list's distances and energies, per Re, are from rougher runs with fewer k-points, on the structure relaxed from parallel spins. With the full k-points, and relaxed only where that promised a gain, the best other state of short period (spins opposed in 1/3 of the pairs at 5.99 Å) lies 2.7 meV per Re higher. An order that turns over less often, as with two layers up and two down, or unevenly, as with one spin in four, lies closer to parallel spins, at +1.0 meV per Re with the full k-points, but isn't counted as the best other state. The list leaves out further states, from +18.3 up.", "Without a U, the gap in r²SCAN of a compound with moments on an open d shell can be several times too narrow."]}}